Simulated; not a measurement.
{"formula": "Rb3PO4", "space_group": "Pnma", "property": "band gap", "method": {"name": "HSE06, without phonons or spin–orbit coupling, but for the values that name the coupling", "program": "dft"}, "notes": ["Coordinates of k are in the reciprocal axes of the conventional cell."], "structure": {"cell": {"a": 11.674, "b": 8.439, "c": 6.188}, "sites": [["Rb", "4c", 0.0716, 0.25, 0.1369], ["Rb", "8d", 0.1438, 0.0076, 0.6913], ["P", "4c", 0.3856, 0.25, 0.7805], ["O", "4c", 0.2722, 0.25, 0.9119], ["O", "4c", 0.4875, 0.25, 0.9427], ["O", "8d", 0.1084, 0.5988, 0.1385]], "relaxed_in": "r²SCAN", "starting_structure": "a calculated one from the Materials Project"}, "values": {"band_gap_eV": 5.42, "gap_type": "direct", "valence_top_at": "Γ", "conduction_bottom_at": "Γ", "least_direct_gap_eV": 5.42, "band_gap_with_spin_orbit_eV": 5.42}, "ground_state": {"method": "r²SCAN", "program": "dft", "energy_above_hull_meV_per_atom": 0, "band_gap_eV": 4.42, "magnetic_order": "none"}, "notes_on_the_results": {"notes": ["The valence bands are as high at a point near k = (0, 0, 0.17), to within 0.01 eV.", "Spin–orbit coupling doesn't change the gap in r²SCAN on this structure, and so is taken not to change HSE06's."], "on_the_method": {"known_error": "In our tests on crystals other than halides to which it gave 4 to 6 eV, HSE06 missed 14 measured band gaps by 0.4 eV on average, nearly always too narrow, and 28 edges of absorption by as much, either way."}}, "run_times": {"this_property": ["HSE06 single point with band energies (32 atoms, 12 k-points, bands at 7 k-points): 46 s on 16 vCPUs (AMD EPYC).", "r²SCAN+SOC single point with band energies (32 atoms, 16 k-points, with a search for the band edges over many further k-points): 28 s on 16 vCPUs (AMD EPYC).", "Together these used 20 vCPU-minutes.", "Of these, the runs added for a study of the band edges with spin–orbit coupling (methods run: r²SCAN+SOC) used 7.5 vCPU-minutes.", "A calculation may also rest on runs that weren't added for it."]}}